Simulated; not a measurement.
{"formula": "ScHf3Fe8", "space_group": "R3m", "property": "magnetic ground state among collinear orders", "method": {"name": "r²SCAN", "program": "dft", "known_error": "On metals of V to Ni other than oxides and halides in our tests, it told rightly whether a magnet has a net moment or is an antiferromagnet in 82 of 96, made strong magnets' net moments 14% too large on average, and gave moments to 13 of 22 that have no magnetic order. Its competing phases and elements may have used any of our builds. Put on one zero, their energies agreed within 0.13 meV per atom in nine of ten, but about one magnetic run in fifty ended in another state."}, "notes": ["The moments are spins alone, and a site's is that within a sphere whose radius is about 0.4 of its atom's shortest bond.", "A label such as Hf1 counts that element's sites, in the structure's order.", "The values with spin–orbit coupling rest on a further run, with no atom moved and the spins started along c. All the others leave it out.", "The polarisation is averaged over about 0.1 eV.", "Moments that are too large can reverse the polarisation's sign, as they do in iron.", "In our tests r²SCAN made most magnetic metals' net moments too large, a few by over half. A weak moment can be several times too large, and even a large one may not be real."], "caution": "Some of these results are doubtful; see the notes after them.", "structure": {"cell": {"a": 4.973, "c": 24.357}, "sites": [["Sc", "3a", 0, 0, 0], ["Hf", "3a", 0, 0, 0.1244], ["Hf", "3a", 0, 0, 0.5002], ["Hf", "3a", 0, 0, 0.6258], ["Fe", "3a", 0, 0, 0.3127], ["Fe", "3a", 0, 0, 0.8126], ["Fe", "9b", 0.1663, 0.8337, 0.3963], ["Fe", "9b", 0.1669, 0.8331, 0.8957]], "relaxed_in": "r²SCAN", "starting_structure": "a calculated one from the Alexandria database"}, "values": {"magnetic_order": "ferrimagnetic", "kind_of_order_is_decided_in_this_method": true, "net_moment_μB_per_formula_unit": 14.34, "magnetisation_T": 0.96, "site_moments_μB": {"Sc": -0.62, "Hf1": -0.63, "Hf2": -0.6, "Hf3": -0.66, "Fe1": 2.47, "Fe2": 2.46, "Fe3": 2.46, "Fe4": 2.47}, "spin_polarisation_at_fermi_level_percent": 4, "with_spin_orbit": {"sizes_of_spin_moments_μB": {"Sc": 0.61, "Hf": 0.62, "Fe": 2.47}, "net_spin_moment_μB_per_formula_unit": 14.47}, "without_it_on_the_same_k_points": {"sizes_of_spin_moments_μB": {"Sc": 0.61, "Hf": 0.63, "Fe": 2.47}, "net_spin_moment_μB_per_formula_unit": 14.44}, "list_of_orders": [{"order": "parallel spins on Fe1, Fe2, Fe3 and Fe4 with Sc, Hf1, Hf2 and Hf3 opposed", "energy_meV_per_magnetic_atom": 0}, {"order": "spins opposed in none of the Fe2–Fe3 pairs at 2.48 Å, all of the Fe2–Fe4 pairs at 2.48 Å, none of the Fe1–Fe3 pairs at 2.49 Å and none of the Fe1–Fe4 pairs at 2.49 Å", "energy_meV_per_magnetic_atom": 90}, {"order": "spins opposed in all of the Fe2–Fe3 pairs at 2.48 Å, none of the Fe2–Fe4 pairs at 2.48 Å, none of the Fe1–Fe3 pairs at 2.49 Å and none of the Fe1–Fe4 pairs at 2.49 Å", "energy_meV_per_magnetic_atom": 90}]}, "ground_state": {"method": "r²SCAN", "program": "dft", "energy_above_hull_meV_per_atom": 0}, "notes_on_the_results": {"notes": ["By their coarse meshes of k-points, the list's energies can be several meV off.", "This is the lowest state found from 21 collinear starts. The list's distances and energies, per Fe, are from rougher runs with fewer k-points, on the structure relaxed from parallel spins. With the two compared states relaxed and with the full k-points, the best other state of short period whose large spins aren't parallel (spins opposed in none of the Fe2–Fe3 pairs at 2.48 Å, all of Fe2–Fe4 at 2.48 Å, none of Fe1–Fe3 at 2.49 Å and all of Fe1–Fe4 at 2.49 Å) lies 141 meV per Fe higher. An order that turns over less often, as with two layers up and two down, or unevenly, as with one spin in four, lies closer to parallel spins, at +89 meV per Fe with the full k-points, but isn't counted as the best other state. At least one more order whose period is longer than the shortest in its direction lies closer too, and isn't counted either. The list leaves out further states, from +93 up."]}}